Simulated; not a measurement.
{"formula": "NaBa2AmO6", "space_group": "Fm-3m", "property": "orbital make-up of the electronic states", "method": {"name": "r²SCAN, with Löwdin's projections of the states", "program": "our DFT code", "known_error": "In our tests on 61 crystals, our DFT code and VASP agreed within 0.05 eV on a centre and 1 point on a share nine times in ten, but another choice of orbitals often changes a share by 10 to 60% of itself, and typically moves a centre by 0.1 eV, or by 0.3 for an early metal's d and 0.7 for a metal's p."}, "notes": ["Our DFT code projects the states on free atoms' orbitals, made orthogonal by Löwdin's method, and our own script averages over energy, so counts and shares are approximate.", "A shell's centre is the mean energy of the middle 80% of its filled states, over all its element's atoms, and its marks are the means around their 10% and 90% points. Its count includes its share of the bonds, so a formally empty shell has one too.", "What a shell has below the lowest energy that is counted, as in the 2s bands of N, O and F, is left out, so its count can be short.", "Energies are from the valence-band top, and states are counted down to −12 eV, or −17 for Ba 5p. A shell may have gaps between its marks, so its centre is a mean and needn't be a level. Weight in a distant band can pull a mark far out, and the centre too.", "In reality the 5f states of Am are much changed by spin–orbit coupling and by correlation, which are left out, so their figures are only a rough guide.", "The shares of the highest filled and the lowest empty state are means over any states that are degenerate with them. Those within 0.3 eV can differ, since a flatter band nearby can outweigh that state.", "The rest of the states lies in shells that aren't named, such as most elements' outer s, or in no orbital, as between the atoms. Most metals' empty p shells aren't projected on, so their neighbours' counts and shares take in part of that weight.", "The empty d shell of Ba is projected on for the shares, and not for the counts.", "The d shells of Ba and Am are wide enough to take in part of the neighbours' states, so their weight in the filled states can be too high.", "These states are calculated without spin–orbit coupling, which would split Ba 5p.", "The remaining notes are on the crystal's structure and ground state.", "Nearly all the compounds of Am from which the hull is built are copies of like elements' compounds, so a missing competing phase is likelier than usual.", "In our tests against measurement, r²SCAN bound trivalent americium too weakly, by about 0.8 eV for each Am atom, and tetravalent by 0.4. So it can make americium divalent where it really isn't.", "The gap in r²SCAN is typically 20 to 30% too narrow, by our tests."], "structure": {"cell": {"a": 8.483}, "sites": [["Na", "4a", 0, 0, 0], ["Ba", "8c", 0.25, 0.25, 0.25], ["Am", "4b", 0.5, 0.5, 0.5], ["O", "24e", 0.2674, 0, 0]], "relaxed_in": "r²SCAN", "starting_structure": "a guess, made by putting other elements into another crystal's structure, with its cell estimated from like compounds, by learned potentials and a fit to DFT's volumes"}, "values": {"filled_shells": {"Ba 5p": {"electrons_per_atom": 5.9, "centre_eV": -11.57, "lower_mark_eV": -11.8, "upper_mark_eV": -11.0}, "Am 6d": {"electrons_per_atom": 1.7, "centre_eV": -3.77, "lower_mark_eV": -7.6, "upper_mark_eV": -3.4}, "Am 5f": {"electrons_per_atom": 5.9, "centre_eV": -1.74, "lower_mark_eV": -3.2, "upper_mark_eV": 0.0}, "O 2p": {"electrons_per_atom": 4.8, "centre_eV": -2.52, "lower_mark_eV": -3.9, "upper_mark_eV": -1.0}}, "shares_within_0.3_eV_of_the_valence_band_top_percent": {"Am 5f": 99, "the rest": 1}, "shares_within_0.3_eV_of_the_conduction_band_bottom_percent": {"Am 5f": 79, "O 2p": 17, "Ba 5d": 3, "the rest": 2}, "shares_of_the_highest_filled_state_percent": {"Am 5f": 99, "the rest": 1}, "shares_of_the_lowest_empty_state_percent": {"Am 5f": 81, "O 2p": 14, "Ba 5d": 4, "the rest": 1}}, "ground_state": {"method": "r²SCAN", "program": "our DFT code", "energy_above_hull_meV_per_atom": 10, "magnetic_order": "none"}, "notes_on_the_results": {"notes": ["The highest energy at which Ba 5p holds most of the states is −11.36 eV, and the next band begins 7.00 eV above that."]}, "run_times": {"this_property": ["Our DFT code, r²SCAN single point with density of states, 2 runs (10 atoms, 5×5×5 k-mesh, 12×12×12 k-mesh for the density of states): 9 to 10 s each on 16 vCPUs.", "Of these, the runs added for the analysis of the shells (methods run: r²SCAN) used 2.4 vCPU-minutes.", "Of these, the runs added for the analysis of the band edges (methods run: r²SCAN) used 2.7 vCPU-minutes.", "A calculation may also rest on runs that weren't added for it."]}}